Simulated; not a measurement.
{"formula": "Ga2Sn3", "space_group": "R-3c", "property": "Mössbauer parameters", "of": {"nucleus": "119Sn"}, "method": {"name": "r²SCAN", "program": "dft", "known_error": "In our tests its isomer shifts missed 27 measured ones by 0.12 mm/s on average, and its splittings were typically a quarter off, and too large for tin(II)."}, "notes": ["The parameters are for atoms at rest. Velocities are for the γ ray of 23.87 keV. The splitting has the sign of eQVzz, for the excited level's tabulated quadrupole moment Q of −132 mb (Stone, IAEA, INDC(NDS)-0833, 2021).", "The isomer shift is against CaSnO₃ or SnO₂, from the density at the nucleus by a straight line that is fitted to the measured shifts of 27 sites. How well it ranks similar crystals hasn't been tested.", "Spin–orbit coupling is left out, which can move the gradients at and beside Sn. In our tests it moved some heavy elements' by next to nothing, and Bi's in Bi₂Se₃ by over half.", "The remaining notes are on the crystal's structure and ground state.", "r²SCAN puts grey tin, the reference for Sn, about 0.1 eV per atom too far below white tin, the metal (against the real difference in Mehl et al., arXiv:2010.07168). So a metal's formation energy can be about 0.1 eV too high for each Sn atom, as our fit to measured intermetallics also finds, with a wide scatter. That changes its energy above the hull only where elemental Sn is a competing phase."], "structure": {"cell": {"a": 7.505, "c": 15.206}, "sites": [["Ga", "12c", 0, 0, 0.0907], ["Sn", "18e", 0.2571, 0, 0.25]], "relaxed_in": "r²SCAN", "starting_structure": "a calculated one from the Alexandria database"}, "values": {"sites": {"Sn": {"isomer_shift_mm_per_s": 2.79, "quadrupole_splitting_mm_per_s": -0.57, "Vzz_1e21_V_per_m2": 6.63, "asymmetry": 0.52, "Vzz_axis": "at 84° to its shortest bond (to Ga)"}}}, "ground_state": {"method": "r²SCAN", "program": "dft", "energy_above_hull_meV_per_atom": 215, "magnetic_order": "none"}, "notes_on_the_results": {"notes": ["By Löwdin's projections, Sn's valence shell holds 1.55 s and 2.20 p electrons, of which the p orbital along the axis of Vzz holds 0.69 electrons, and the two across it 0.76 each on average. These counts move charge from anions to cations, so they compare only between sites with like neighbours, and to about 0.03 electron. In our tests an imbalance of under 0.2 electron followed the gradient poorly. In a few test crystals an s electron was worth about +3.6 mm/s of shift, and a p electron −0.4."]}, "run_times": {"this_property": ["r²SCAN single point with electric field gradients, 2 runs (10 atoms): 9 s (10×10×10 k-mesh) and 10 s (12×12×12 k-mesh) on 16 vCPUs.", "r²SCAN single point (10 atoms, 500 k-points): 15 s on 4 vCPUs (AMD EPYC).", "Together these used 6.1 vCPU-minutes."]}}